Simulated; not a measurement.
{"material": "amorphous B₀.₆Be₀.₄O₁.₃ on 4H-SiC", "family": "amorphous insulators on GaN and silicon carbide", "design": {"channel": "4H-SiC", "host": "B", "guest": "Be", "share": 0.4, "nitrogen": 0}, "what": "one periodic stack of amorphous B₀.₆Be₀.₄O₁.₃ and 4H-SiC(0001), with two interfaces", "formula": "Be23B34C120H24O86Si120", "method": "Quenched from the melt with the learned potential PET-MAD, and partly relaxed in r²SCAN with the channel's inner planes held. The barriers use this stack's line-up, HSE06 edges for the channel, and dielectric-dependent PBE0 edges for the vibrating glass. The channel is two mirrored halves, whose backs are capped with hydrogen and face each other across a gap.", "check_against_measurements": {"summary": "Barriers for holes were compared with 18 photoemission values from three groups, mostly of simple oxides on GaN. A change of insulator within one group's values was 0.63 eV off, against 1.03 eV for predicting no change, but among the metal oxides alone it was hardly better than predicting no change. Barriers for electrons failed the same check (1.6 eV off, no better than no change), and oxynitrides, the interface's own dipole and the other properties are unchecked.", "properties": {"barrier for holes": {"bar": "missed, with an error in a change of 0.63 eV, where 0.5 was allowed and predicting no change gives 1.03", "least_change_taken_as_resolved": "0.65 eV"}}, "failed": {"barrier for electrons": "an error in a change of 1.63 eV, against a bar of 0.50 and 1.60 for predicting no change"}}, "known_limit": "Against 12 measured cases on GaN and SiC, ten of this method's conduction edges were within about 0.8 eV, as often high as low. MgO's was about 3 eV too low, and that of an oxide of Al and Ti 1.5 eV too high. So a change in the barrier for electrons between insulators was no better than predicting none.", "caveats": ["By our own rule, a cell is partly crystallised if its cations' strongest Bragg peak is over half a perfect crystal's. Glassy ones have 0.15 to 0.4 of it, and some lie between.", "The hybrid's gaps of these glasses can miss those of real films by about 2 eV either way. Silica's is 9.9 eV against a measured 8.9 (Afanas'ev and Stesmans, 2000), and MgO's barriers on GaN are 2.3 eV for holes and 0.1 for electrons, against a measured 1.2 and 2.8 (Supardan and colleagues, 2019)."], "quench_ps": 14.4, "partly_crystallised": false, "strongest_bragg_peak_of_the_cations": 0.186, "barriers_ev": {"electrons": 2.542, "holes": 3.511}, "r2scan_gap_at_one_k_point_ev": 3.09, "largest_force_left_ev_angstrom": 0.191, "structure_from_learned_potential": {"lattice_angstrom": [[9.228, 5.328, 0.0], [-9.228, 5.328, 0.0], [0.0, 0.0, 45.644]], "sites_fractional": [["Si", 0.0041, 0.5052, 0.5977], ["Si", 0.1768, 0.8401, 0.5988], ["Si", 0.0051, 0.0126, 0.6005], ["Si", 0.1672, 0.3336, 0.6001], ["Si", 0.3362, 0.674, 0.5999], ["Si", 0.3348, 0.1664, 0.5998], ["Si", 0.5065, 0.4992, 0.6016], ["Si", 0.6669, 0.8344, 0.5995], ["Si", 0.5043, 0.0079, 0.6008], ["Si", 0.6677, 0.3407, 0.6006], ["Si", 0.8375, 0.6759, 0.6006], ["Si", 0.8302, 0.1766, 0.6023], ["C", 0.17, 0.6714, 0.5851], ["C", 0.3385, 0.0033, 0.5852], ["C", 0.1709, 0.1716, 0.5855], ["C", 0.3375, 0.5042, 0.589], ["C", 0.5022, 0.8391, 0.5866], ["C", 0.5011, 0.3345, 0.5862], ["C", 0.6688, 0.6683, 0.5862], ["C", 0.8338, 0.0069, 0.5879], ["C", 0.6673, 0.1738, 0.5866], ["C", 0.8358, 0.5066, 0.5868], ["C", 0.0066, 0.8422, 0.5881], ["C", 0.0007, 0.3354, 0.5865], ["Si", 0.1674, 0.6677, 0.5444], ["Si", 0.3344, 0.0006, 0.5447], ["Si", 0.1674, 0.1673, 0.5449], ["Si", 0.3344, 0.5006, 0.546], ["Si", 0.5002, 0.8345, 0.5453], ["Si", 0.5002, 0.3333, 0.5452], ["Si", 0.6668, 0.6663, 0.5452], ["Si", 0.8333, 0.0018, 0.5459], ["Si", 0.6665, 0.1678, 0.5454], ["Si", 0.8331, 0.501, 0.5452], ["Si", 0.0012, 0.8352, 0.5456], ["Si", 0.9995, 0.3326, 0.5452], ["C", 0.1667, 0.5, 0.5316], ["C", 0.3333, 0.8333, 0.5316], ["C", 0.1667, 1.0, 0.5316], ["C", 0.3333, 0.3333, 0.5316], ["C", 0.5, 0.6667, 0.5316], ["C", 0.5, 0.1667, 0.5316], ["C", 0.6667, 0.5, 0.5316], ["C", 0.8333, 0.8333, 0.5316], ["C", 0.6667, 1.0, 0.5316], ["C", 0.8333, 0.3333, 0.5316], ["C", 0.0, 0.6667, 0.5316], ["C", 0.0, 0.1667, 0.5316], ["Si", 0.1667, 0.5, 0.4901], ["Si", 0.3333, 0.8333, 0.4901], ["Si", 0.1667, 1.0, 0.4901], ["Si", 0.3333, 0.3333, 0.4901], ["Si", 0.5, 0.6667, 0.4901], ["Si", 0.5, 0.1667, 0.4901], ["Si", 0.6667, 0.5, 0.4901], ["Si", 0.8333, 0.8333, 0.4901], ["Si", 0.6667, 1.0, 0.4901], ["Si", 0.8333, 0.3333, 0.4901], ["Si", 0.0, 0.6667, 0.4901], ["Si", 0.0, 0.1667, 0.4901], ["C", 0.1667, 0.6667, 0.4762], ["C", 0.3333, 0.0, 0.4762], ["C", 0.1667, 0.1667, 0.4762], ["C", 0.3333, 0.5, 0.4762], ["C", 0.5, 0.8333, 0.4762], ["C", 0.5, 0.3333, 0.4762], ["C", 0.6667, 0.6667, 0.4762], ["C", 0.8333, 0.0, 0.4762], ["C", 0.6667, 0.1667, 0.4762], ["C", 0.8333, 0.5, 0.4762], ["C", 0.0, 0.8333, 0.4762], ["C", 0.0, 0.3333, 0.4762], ["Si", 0.1667, 0.6667, 0.4349], ["Si", 0.3333, 0.0, 0.4349], ["Si", 0.1667, 0.1667, 0.4349], ["Si", 0.3333, 0.5, 0.4349], ["Si", 0.5, 0.8333, 0.4349], ["Si", 0.5, 0.3333, 0.4349], ["Si", 0.6667, 0.6667, 0.4349], ["Si", 0.8333, 0.0, 0.4349], ["Si", 0.6667, 0.1667, 0.4349], ["Si", 0.8333, 0.5, 0.4349], ["Si", 0.0, 0.8333, 0.4349], ["Si", 0.0, 0.3333, 0.4349], ["C", 1.0, 0.5, 0.4212], ["C", 0.1667, 0.8333, 0.4212], ["C", 0.0, 0.0, 0.4212], ["C", 0.1667, 0.3333, 0.4212], ["C", 0.3333, 0.6667, 0.4212], ["C", 0.3333, 0.1667, 0.4212], ["C", 0.5, 0.5, 0.4212], ["C", 0.6667, 0.8333, 0.4212], ["C", 0.5, 1.0, 0.4212], ["C", 0.6667, 0.3333, 0.4212], ["C", 0.8333, 0.6667, 0.4212], ["C", 0.8333, 0.1667, 0.4212], ["Si", 1.0, 0.5, 0.3797], ["Si", 0.1667, 0.8333, 0.3797], ["Si", 0.0, 0.0, 0.3797], ["Si", 0.1667, 0.3333, 0.3797], ["Si", 0.3333, 0.6667, 0.3797], ["Si", 0.3333, 0.1667, 0.3797], ["Si", 0.5, 0.5, 0.3797], ["Si", 0.6667, 0.8333, 0.3797], ["Si", 0.5, 1.0, 0.3797], ["Si", 0.6667, 0.3333, 0.3797], ["Si", 0.8333, 0.6667, 0.3797], ["Si", 0.8333, 0.1667, 0.3797], ["C", 0.1667, 0.6667, 0.3659], ["C", 0.3333, 0.0, 0.3659], ["C", 0.1667, 0.1667, 0.3659], ["C", 0.3333, 0.5, 0.3659], ["C", 0.5, 0.8333, 0.3659], ["C", 0.5, 0.3333, 0.3659], ["C", 0.6667, 0.6667, 0.3659], ["C", 0.8333, 0.0, 0.3659], ["C", 0.6667, 0.1667, 0.3659], ["C", 0.8333, 0.5, 0.3659], ["C", 0.0, 0.8333, 0.3659], ["C", 0.0, 0.3333, 0.3659], ["H", 0.1667, 0.6667, 0.3425], ["H", 0.3333, 0.0, 0.3425], ["H", 0.1667, 0.1667, 0.3425], ["H", 0.3333, 0.5, 0.3425], ["H", 0.5, 0.8333, 0.3425], ["H", 0.5, 0.3333, 0.3425], ["H", 0.6667, 0.6667, 0.3425], ["H", 0.8333, 0.0, 0.3425], ["H", 0.6667, 0.1667, 0.3425], ["H", 0.8333, 0.5, 0.3425], ["H", 0.0, 0.8333, 0.3425], ["H", 0.0, 0.3333, 0.3425], ["Si", 0.0031, 0.5054, 0.9993], ["Si", 0.1663, 0.836, 0.0021], ["Si", 0.9904, 0.0003, 0.9983], ["Si", 0.1643, 0.3344, 0.9999], ["Si", 0.3285, 0.6692, 0.0012], ["Si", 0.3241, 0.1573, 1.0], ["Si", 0.4904, 0.499, 0.0007], ["Si", 0.6542, 0.8267, 0.9987], ["Si", 0.4989, 0.9966, 0.9997], ["Si", 0.6645, 0.3354, 0.0008], ["Si", 0.8253, 0.6581, 0.9994], ["Si", 0.8304, 0.1745, 0.001], ["C", 0.1644, 0.6698, 0.0151], ["C", 0.3332, 0.9998, 0.0149], ["C", 0.1601, 0.1632, 0.0131], ["C", 0.3284, 0.5013, 0.0147], ["C", 0.4967, 0.8314, 0.015], ["C", 0.4924, 0.3303, 0.0123], ["C", 0.6626, 0.6645, 0.0131], ["C", 0.8242, 0.9989, 0.0118], ["C", 0.6614, 0.1679, 0.014], ["C", 0.8326, 0.4991, 0.0141], ["C", 0.9927, 0.8319, 0.0119], ["C", 1.0, 0.3366, 0.0141], ["Si", 0.1664, 0.6671, 0.0557], ["Si", 0.3339, 0.0001, 0.0556], ["Si", 0.1652, 0.1657, 0.0548], ["Si", 0.3325, 0.5004, 0.0555], ["Si", 0.4997, 0.8329, 0.0555], ["Si", 0.4983, 0.3324, 0.0548], ["Si", 0.666, 0.6665, 0.0549], ["Si", 0.8316, 0.9997, 0.0544], ["Si", 0.6656, 0.1669, 0.0552], ["Si", 0.8338, 0.5, 0.0552], ["Si", 0.9982, 0.833, 0.0546], ["Si", 0.0004, 0.3344, 0.0551], ["C", 0.1667, 0.5, 0.0688], ["C", 0.3333, 0.8333, 0.0688], ["C", 0.1667, 1.0, 0.0688], ["C", 0.3333, 0.3333, 0.0688], ["C", 0.5, 0.6667, 0.0688], ["C", 0.5, 0.1667, 0.0688], ["C", 0.6667, 0.5, 0.0688], ["C", 0.8333, 0.8333, 0.0688], ["C", 0.6667, 1.0, 0.0688], ["C", 0.8333, 0.3333, 0.0688], ["C", 0.0, 0.6667, 0.0688], ["C", 0.0, 0.1667, 0.0688], ["Si", 0.1667, 0.5, 0.1103], ["Si", 0.3333, 0.8333, 0.1103], ["Si", 0.1667, 1.0, 0.1103], ["Si", 0.3333, 0.3333, 0.1103], ["Si", 0.5, 0.6667, 0.1103], ["Si", 0.5, 0.1667, 0.1103], ["Si", 0.6667, 0.5, 0.1103], ["Si", 0.8333, 0.8333, 0.1103], ["Si", 0.6667, 1.0, 0.1103], ["Si", 0.8333, 0.3333, 0.1103], ["Si", 0.0, 0.6667, 0.1103], ["Si", 0.0, 0.1667, 0.1103], ["C", 0.1667, 0.6667, 0.1241], ["C", 0.3333, 0.0, 0.1241], ["C", 0.1667, 0.1667, 0.1241], ["C", 0.3333, 0.5, 0.1241], ["C", 0.5, 0.8333, 0.1241], ["C", 0.5, 0.3333, 0.1241], ["C", 0.6667, 0.6667, 0.1241], ["C", 0.8333, 0.0, 0.1241], ["C", 0.6667, 0.1667, 0.1241], ["C", 0.8333, 0.5, 0.1241], ["C", 0.0, 0.8333, 0.1241], ["C", 0.0, 0.3333, 0.1241], ["Si", 0.1667, 0.6667, 0.1655], ["Si", 0.3333, 0.0, 0.1655], ["Si", 0.1667, 0.1667, 0.1655], ["Si", 0.3333, 0.5, 0.1655], ["Si", 0.5, 0.8333, 0.1655], ["Si", 0.5, 0.3333, 0.1655], ["Si", 0.6667, 0.6667, 0.1655], ["Si", 0.8333, 0.0, 0.1655], ["Si", 0.6667, 0.1667, 0.1655], ["Si", 0.8333, 0.5, 0.1655], ["Si", 0.0, 0.8333, 0.1655], ["Si", 0.0, 0.3333, 0.1655], ["C", 1.0, 0.5, 0.1792], ["C", 0.1667, 0.8333, 0.1792], ["C", 0.0, 0.0, 0.1792], ["C", 0.1667, 0.3333, 0.1792], ["C", 0.3333, 0.6667, 0.1792], ["C", 0.3333, 0.1667, 0.1792], ["C", 0.5, 0.5, 0.1792], ["C", 0.6667, 0.8333, 0.1792], ["C", 0.5, 1.0, 0.1792], ["C", 0.6667, 0.3333, 0.1792], ["C", 0.8333, 0.6667, 0.1792], ["C", 0.8333, 0.1667, 0.1792], ["Si", 1.0, 0.5, 0.2206], ["Si", 0.1667, 0.8333, 0.2206], ["Si", 0.0, 0.0, 0.2206], ["Si", 0.1667, 0.3333, 0.2206], ["Si", 0.3333, 0.6667, 0.2206], ["Si", 0.3333, 0.1667, 0.2206], ["Si", 0.5, 0.5, 0.2206], ["Si", 0.6667, 0.8333, 0.2206], ["Si", 0.5, 1.0, 0.2206], ["Si", 0.6667, 0.3333, 0.2206], ["Si", 0.8333, 0.6667, 0.2206], ["Si", 0.8333, 0.1667, 0.2206], ["C", 0.1667, 0.6667, 0.2345], ["C", 0.3333, 0.0, 0.2345], ["C", 0.1667, 0.1667, 0.2345], ["C", 0.3333, 0.5, 0.2345], ["C", 0.5, 0.8333, 0.2345], ["C", 0.5, 0.3333, 0.2345], ["C", 0.6667, 0.6667, 0.2345], ["C", 0.8333, 0.0, 0.2345], ["C", 0.6667, 0.1667, 0.2345], ["C", 0.8333, 0.5, 0.2345], ["C", 0.0, 0.8333, 0.2345], ["C", 0.0, 0.3333, 0.2345], ["H", 0.1667, 0.6667, 0.2579], ["H", 0.3333, 0.0, 0.2579], ["H", 0.1667, 0.1667, 0.2579], ["H", 0.3333, 0.5, 0.2579], ["H", 0.5, 0.8333, 0.2579], ["H", 0.5, 0.3333, 0.2579], ["H", 0.6667, 0.6667, 0.2579], ["H", 0.8333, 0.0, 0.2579], ["H", 0.6667, 0.1667, 0.2579], ["H", 0.8333, 0.5, 0.2579], ["H", 0.0, 0.8333, 0.2579], ["H", 0.0, 0.3333, 0.2579], ["B", 0.4238, 0.9944, 0.8691], ["O", 0.5124, 0.3344, 0.679], ["O", 0.2596, 0.1667, 0.8881], ["O", 0.4666, 0.7523, 0.8107], ["O", 0.32, 0.6877, 0.6358], ["Be", 0.5948, 0.8656, 0.789], ["O", 0.2152, 0.8434, 0.6353], ["O", 0.1039, 0.9464, 0.7044], ["O", 0.3053, 0.8782, 0.8841], ["O", 0.3286, 0.1404, 0.6345], ["Be", 0.6365, 0.0408, 0.8358], ["B", 0.328, 0.7995, 0.907], ["B", 0.0255, 0.5427, 0.6618], ["O", 0.9934, 0.7658, 0.8865], ["O", 0.9793, 0.567, 0.796], ["O", 0.1515, 0.3088, 0.6357], ["O", 0.6817, 0.2018, 0.6815], ["O", 0.4528, 0.8201, 0.9164], ["B", 0.1657, 0.081, 0.907], ["O", 0.1761, 0.7372, 0.7678], ["B", 0.9091, 0.6847, 0.8652], ["O", 0.946, 0.6319, 0.8422], ["O", 0.4727, 0.9435, 0.8464], ["O", 0.5441, 0.6362, 0.8473], ["Be", 0.356, 0.0236, 0.6491], ["O", 0.5987, 0.1311, 0.7303], ["O", 0.3231, 0.1408, 0.7705], ["B", 0.7781, 0.3635, 0.9064], ["O", 0.0142, 0.0455, 0.6359], ["O", 0.7971, 0.623, 0.9628], ["B", 0.0214, 0.9812, 0.7204], ["Be", 0.3798, 0.8466, 0.8183], ["O", 0.7395, 0.0158, 0.7351], ["Be", 0.7789, 0.9133, 0.748], ["Be", 0.3163, 0.4243, 0.9476], ["O", 0.6771, 0.3612, 0.9648], ["Be", 0.6261, 0.4496, 0.7042], ["O", 0.6569, 0.0162, 0.8037], ["O", 0.3719, 0.9548, 0.7949], ["Be", 0.2491, 0.3858, 0.7745], ["O", 0.5931, 0.5255, 0.7293], ["B", 0.2239, 0.9839, 0.9515], ["O", 0.7875, 0.3851, 0.877], ["O", 0.1848, 0.9698, 0.9223], ["O", 0.0262, 0.5376, 0.9645], ["B", 0.7707, 0.2918, 0.8548], ["B", 0.4425, 0.6577, 0.8333], ["Be", 0.1709, 0.6484, 0.95], ["B", 0.0778, 0.2183, 0.7067], ["O", 0.9093, 0.4563, 0.6778], ["O", 0.6742, 0.3607, 0.6373], ["O", 0.7064, 0.8261, 0.7756], ["B", 0.5199, 0.4977, 0.7541], ["O", 0.189, 0.7142, 0.9186], ["B", 0.2333, 0.7322, 0.6479], ["O", 0.3357, 0.4368, 0.9151], ["O", 0.1795, 0.855, 0.9659], ["B", 0.2648, 0.2392, 0.8161], ["O", 0.8072, 0.1964, 0.6374], ["O", 0.7931, 0.3729, 0.8268], ["B", 0.5934, 0.4243, 0.6553], ["O", 0.5029, 0.0206, 0.6371], ["B", 0.9521, 0.0486, 0.9362], ["O", 0.7442, 0.1598, 0.8551], ["Be", 0.6749, 0.5411, 0.8951], ["Be", 0.5455, 0.05, 0.7902], ["O", 0.7073, 0.5473, 0.6742], ["B", 0.6168, 0.017, 0.739], ["Be", 0.7831, 0.3178, 0.6582], ["O", 0.2117, 0.7009, 0.8177], ["O", 0.7626, 0.4774, 0.9196], ["O", 0.5058, 0.918, 0.7577], ["O", 0.8454, 0.6972, 0.636], ["B", 0.185, 0.5778, 0.8353], ["O", 0.5253, 0.481, 0.6365], ["B", 0.7502, 0.4886, 0.9503], ["B", 0.3458, 0.232, 0.7488], ["O", 0.1651, 0.4478, 0.7611], ["O", 0.564, 0.1952, 0.8047], ["O", 0.981, 0.0006, 0.9623], ["B", 0.0855, 0.1778, 0.6501], ["Be", 0.8433, 0.5569, 0.7794], ["O", 0.5945, 0.6044, 0.915], ["B", 0.1047, 0.4405, 0.735], ["O", 0.4759, 0.506, 0.9647], ["O", 0.5642, 0.5724, 0.7798], ["Be", 0.3887, 0.1946, 0.6907], ["O", 0.9433, 0.6722, 0.7257], ["B", 0.8815, 0.7344, 0.741], ["O", 0.2528, 0.8644, 0.7254], ["B", 0.1241, 0.6706, 0.793], ["Be", 0.4183, 0.231, 0.882], ["Be", 0.381, 0.1136, 0.7995], ["O", 0.0492, 0.53, 0.7284], ["O", 0.0403, 0.0788, 0.9129], ["O", 0.087, 0.174, 0.6794], ["O", 0.8931, 0.8685, 0.7338], ["Be", 0.6528, 0.0705, 0.6598], ["O", 0.2198, 0.3194, 0.8059], ["Be", 0.8988, 0.4957, 0.7119], ["B", 0.7013, 0.6967, 0.7857], ["O", 0.3393, 0.2025, 0.7206], ["B", 0.4663, 0.4767, 0.9055], ["O", 0.4803, 0.1331, 0.8754], ["O", 0.7295, 0.3813, 0.7176], ["O", 0.0457, 0.4769, 0.8387], ["O", 0.3732, 0.3771, 0.7567], ["B", 0.7008, 0.8608, 0.6624], ["O", 0.8352, 0.2183, 0.967], ["O", 0.5047, 0.9784, 0.965], ["O", 0.3136, 0.1628, 0.8266], ["O", 0.617, 0.7948, 0.9628], ["O", 0.0163, 0.5099, 0.6329], ["O", 0.1789, 0.3415, 0.9649], ["B", 0.6728, 0.237, 0.7098], ["O", 0.1482, 0.6635, 0.6719], ["O", 0.6762, 0.9572, 0.6748], ["O", 0.7682, 0.7926, 0.6759], ["Be", 0.4817, 0.8343, 0.95], ["O", 0.3228, 0.6838, 0.9652], ["O", 0.515, 0.4019, 0.8879], ["O", 0.7844, 0.2545, 0.9189], ["O", 0.8347, 0.0655, 0.9307], ["B", 0.9426, 0.5158, 0.8278], ["B", 0.7738, 0.683, 0.6619], ["O", 0.7479, 0.7013, 0.8158], ["O", 0.3366, 0.028, 0.6835], ["O", 0.0933, 0.3491, 0.7122], ["B", 0.686, 0.3256, 0.803], ["B", 0.8155, 0.1771, 0.9387], ["O", 0.7132, 0.4139, 0.7809], ["Be", 0.5838, 0.6499, 0.9468], ["O", 0.0423, 0.1138, 0.7282], ["O", 0.6526, 0.813, 0.6341], ["B", 0.6808, 0.6621, 0.8416], ["Be", 0.1106, 0.701, 0.7348], ["O", 0.7553, 0.6441, 0.8661], ["O", 0.2989, 0.1192, 0.964], ["Be", 0.1387, 0.8191, 0.9018], ["B", 0.2362, 0.95, 0.7053], ["O", 0.3042, 0.5778, 0.8452], ["Be", 0.3337, 0.8852, 0.7603], ["O", 0.8258, 0.6849, 0.7684]]}, "structure_after_r2scan": {"lattice_angstrom": [[9.228, 5.328, 0.0], [-9.228, 5.328, 0.0], [0.0, 0.0, 45.644]], "sites_fractional": [["Si", 0.0047, 0.5035, 0.5976], ["Si", 0.1766, 0.8376, 0.5985], ["Si", 0.0056, 0.01, 0.6005], ["Si", 0.1677, 0.3315, 0.6], ["Si", 0.3372, 0.6718, 0.5997], ["Si", 0.3355, 0.1642, 0.5998], ["Si", 0.5066, 0.4965, 0.602], ["Si", 0.6675, 0.8321, 0.5997], ["Si", 0.5054, 0.0055, 0.6004], ["Si", 0.6687, 0.3388, 0.6004], ["Si", 0.8376, 0.6732, 0.6006], ["Si", 0.8316, 0.1744, 0.6017], ["C", 0.1705, 0.6694, 0.585], ["C", 0.3388, 0.0014, 0.5851], ["C", 0.1715, 0.1696, 0.5855], ["C", 0.3381, 0.5021, 0.5891], ["C", 0.5035, 0.837, 0.5866], ["C", 0.5015, 0.3326, 0.5863], ["C", 0.6688, 0.6663, 0.5865], ["C", 0.8344, 0.0045, 0.588], ["C", 0.6682, 0.1721, 0.5864], ["C", 0.8366, 0.5049, 0.5868], ["C", 0.0065, 0.8397, 0.5881], ["C", 0.002, 0.3345, 0.5865], ["Si", 0.1675, 0.6674, 0.5444], ["Si", 0.3346, 0.0003, 0.5446], ["Si", 0.1675, 0.167, 0.5449], ["Si", 0.3346, 0.5002, 0.5461], ["Si", 0.5004, 0.8342, 0.5453], ["Si", 0.5002, 0.3329, 0.5453], ["Si", 0.6667, 0.6658, 0.5454], ["Si", 0.8334, 0.0013, 0.5459], ["Si", 0.6665, 0.1675, 0.5453], ["Si", 0.8331, 0.5007, 0.5452], ["Si", 0.0013, 0.8347, 0.5456], ["Si", 0.9997, 0.3325, 0.5452], ["C", 0.1667, 0.5, 0.5316], ["C", 0.3333, 0.8333, 0.5316], ["C", 0.1667, 1.0, 0.5316], ["C", 0.3333, 0.3333, 0.5316], ["C", 0.5, 0.6667, 0.5316], ["C", 0.5, 0.1667, 0.5316], ["C", 0.6667, 0.5, 0.5316], ["C", 0.8333, 0.8333, 0.5316], ["C", 0.6667, 1.0, 0.5316], ["C", 0.8333, 0.3333, 0.5316], ["C", 0.0, 0.6667, 0.5316], ["C", 0.0, 0.1667, 0.5316], ["Si", 0.1667, 0.5, 0.4901], ["Si", 0.3333, 0.8333, 0.4901], ["Si", 0.1667, 1.0, 0.4901], ["Si", 0.3333, 0.3333, 0.4901], ["Si", 0.5, 0.6667, 0.4901], ["Si", 0.5, 0.1667, 0.4901], ["Si", 0.6667, 0.5, 0.4901], ["Si", 0.8333, 0.8333, 0.4901], ["Si", 0.6667, 1.0, 0.4901], ["Si", 0.8333, 0.3333, 0.4901], ["Si", 0.0, 0.6667, 0.4901], ["Si", 0.0, 0.1667, 0.4901], ["C", 0.1667, 0.6667, 0.4762], ["C", 0.3333, 0.0, 0.4762], ["C", 0.1667, 0.1667, 0.4762], ["C", 0.3333, 0.5, 0.4762], ["C", 0.5, 0.8333, 0.4762], ["C", 0.5, 0.3333, 0.4762], ["C", 0.6667, 0.6667, 0.4762], ["C", 0.8333, 0.0, 0.4762], ["C", 0.6667, 0.1667, 0.4762], ["C", 0.8333, 0.5, 0.4762], ["C", 0.0, 0.8333, 0.4762], ["C", 0.0, 0.3333, 0.4762], ["Si", 0.1667, 0.6667, 0.4349], ["Si", 0.3333, 0.0, 0.4349], ["Si", 0.1667, 0.1667, 0.4349], ["Si", 0.3333, 0.5, 0.4349], ["Si", 0.5, 0.8333, 0.4349], ["Si", 0.5, 0.3333, 0.4349], ["Si", 0.6667, 0.6667, 0.4349], ["Si", 0.8333, 0.0, 0.4349], ["Si", 0.6667, 0.1667, 0.4349], ["Si", 0.8333, 0.5, 0.4349], ["Si", 0.0, 0.8333, 0.4349], ["Si", 0.0, 0.3333, 0.4349], ["C", 1.0, 0.5, 0.4212], ["C", 0.1667, 0.8333, 0.4212], ["C", 0.0, 0.0, 0.4212], ["C", 0.1667, 0.3333, 0.4212], ["C", 0.3333, 0.6667, 0.4212], ["C", 0.3333, 0.1667, 0.4212], ["C", 0.5, 0.5, 0.4212], ["C", 0.6667, 0.8333, 0.4212], ["C", 0.5, 1.0, 0.4212], ["C", 0.6667, 0.3333, 0.4212], ["C", 0.8333, 0.6667, 0.4212], ["C", 0.8333, 0.1667, 0.4212], ["Si", 1.0, 0.5, 0.3797], ["Si", 0.1667, 0.8333, 0.3797], ["Si", 0.0, 0.0, 0.3797], ["Si", 0.1667, 0.3333, 0.3797], ["Si", 0.3333, 0.6667, 0.3797], ["Si", 0.3333, 0.1667, 0.3797], ["Si", 0.5, 0.5, 0.3797], ["Si", 0.6667, 0.8333, 0.3797], ["Si", 0.5, 1.0, 0.3797], ["Si", 0.6667, 0.3333, 0.3797], ["Si", 0.8333, 0.6667, 0.3797], ["Si", 0.8333, 0.1667, 0.3797], ["C", 0.1667, 0.6667, 0.3659], ["C", 0.3333, 0.0, 0.3659], ["C", 0.1667, 0.1667, 0.3659], ["C", 0.3333, 0.5, 0.3659], ["C", 0.5, 0.8333, 0.3659], ["C", 0.5, 0.3333, 0.3659], ["C", 0.6667, 0.6667, 0.3659], ["C", 0.8333, 0.0, 0.3659], ["C", 0.6667, 0.1667, 0.3659], ["C", 0.8333, 0.5, 0.3659], ["C", 0.0, 0.8333, 0.3659], ["C", 0.0, 0.3333, 0.3659], ["H", 0.1667, 0.6667, 0.3425], ["H", 0.3333, 0.0, 0.3425], ["H", 0.1667, 0.1667, 0.3425], ["H", 0.3333, 0.5, 0.3425], ["H", 0.5, 0.8333, 0.3425], ["H", 0.5, 0.3333, 0.3425], ["H", 0.6667, 0.6667, 0.3425], ["H", 0.8333, 0.0, 0.3425], ["H", 0.6667, 0.1667, 0.3425], ["H", 0.8333, 0.5, 0.3425], ["H", 0.0, 0.8333, 0.3425], ["H", 0.0, 0.3333, 0.3425], ["Si", 0.0022, 0.5015, 0.9998], ["Si", 0.1662, 0.8335, 0.0022], ["Si", 0.9918, 0.9977, 0.9986], ["Si", 0.1647, 0.3315, 0.9999], ["Si", 0.3284, 0.6656, 0.0017], ["Si", 0.3246, 0.1549, 1.0], ["Si", 0.4908, 0.4962, 0.001], ["Si", 0.6552, 0.8236, 0.999], ["Si", 0.499, 0.9933, 0.9996], ["Si", 0.665, 0.3323, 0.0011], ["Si", 0.8263, 0.6558, 0.9998], ["Si", 0.831, 0.1702, 0.0013], ["C", 0.164, 0.6671, 0.0151], ["C", 0.3338, 0.9975, 0.0148], ["C", 0.1609, 0.1611, 0.0132], ["C", 0.3286, 0.4984, 0.0149], ["C", 0.497, 0.8286, 0.015], ["C", 0.493, 0.3278, 0.0124], ["C", 0.6633, 0.6619, 0.0132], ["C", 0.8252, 0.9959, 0.012], ["C", 0.6619, 0.1648, 0.0139], ["C", 0.8327, 0.4968, 0.0144], ["C", 0.9931, 0.8295, 0.012], ["C", 0.0, 0.3335, 0.0141], ["Si", 0.1664, 0.6667, 0.0557], ["Si", 0.3341, 0.9997, 0.0555], ["Si", 0.1653, 0.1654, 0.0548], ["Si", 0.3324, 0.4999, 0.0555], ["Si", 0.4996, 0.8325, 0.0555], ["Si", 0.4981, 0.3317, 0.0548], ["Si", 0.6661, 0.6661, 0.0549], ["Si", 0.8316, 0.9989, 0.0545], ["Si", 0.6654, 0.1662, 0.0551], ["Si", 0.8338, 0.4996, 0.0553], ["Si", 0.9982, 0.8324, 0.0546], ["Si", 0.0005, 0.334, 0.0551], ["C", 0.1667, 0.5, 0.0688], ["C", 0.3333, 0.8333, 0.0688], ["C", 0.1667, 1.0, 0.0688], ["C", 0.3333, 0.3333, 0.0688], ["C", 0.5, 0.6667, 0.0688], ["C", 0.5, 0.1667, 0.0688], ["C", 0.6667, 0.5, 0.0688], ["C", 0.8333, 0.8333, 0.0688], ["C", 0.6667, 1.0, 0.0688], ["C", 0.8333, 0.3333, 0.0688], ["C", 0.0, 0.6667, 0.0688], ["C", 0.0, 0.1667, 0.0688], ["Si", 0.1667, 0.5, 0.1103], ["Si", 0.3333, 0.8333, 0.1103], ["Si", 0.1667, 1.0, 0.1103], ["Si", 0.3333, 0.3333, 0.1103], ["Si", 0.5, 0.6667, 0.1103], ["Si", 0.5, 0.1667, 0.1103], ["Si", 0.6667, 0.5, 0.1103], ["Si", 0.8333, 0.8333, 0.1103], ["Si", 0.6667, 1.0, 0.1103], ["Si", 0.8333, 0.3333, 0.1103], ["Si", 0.0, 0.6667, 0.1103], ["Si", 0.0, 0.1667, 0.1103], ["C", 0.1667, 0.6667, 0.1241], ["C", 0.3333, 0.0, 0.1241], ["C", 0.1667, 0.1667, 0.1241], ["C", 0.3333, 0.5, 0.1241], ["C", 0.5, 0.8333, 0.1241], ["C", 0.5, 0.3333, 0.1241], ["C", 0.6667, 0.6667, 0.1241], ["C", 0.8333, 0.0, 0.1241], ["C", 0.6667, 0.1667, 0.1241], ["C", 0.8333, 0.5, 0.1241], ["C", 0.0, 0.8333, 0.1241], ["C", 0.0, 0.3333, 0.1241], ["Si", 0.1667, 0.6667, 0.1655], ["Si", 0.3333, 0.0, 0.1655], ["Si", 0.1667, 0.1667, 0.1655], ["Si", 0.3333, 0.5, 0.1655], ["Si", 0.5, 0.8333, 0.1655], ["Si", 0.5, 0.3333, 0.1655], ["Si", 0.6667, 0.6667, 0.1655], ["Si", 0.8333, 0.0, 0.1655], ["Si", 0.6667, 0.1667, 0.1655], ["Si", 0.8333, 0.5, 0.1655], ["Si", 0.0, 0.8333, 0.1655], ["Si", 0.0, 0.3333, 0.1655], ["C", 1.0, 0.5, 0.1792], ["C", 0.1667, 0.8333, 0.1792], ["C", 0.0, 0.0, 0.1792], ["C", 0.1667, 0.3333, 0.1792], ["C", 0.3333, 0.6667, 0.1792], ["C", 0.3333, 0.1667, 0.1792], ["C", 0.5, 0.5, 0.1792], ["C", 0.6667, 0.8333, 0.1792], ["C", 0.5, 1.0, 0.1792], ["C", 0.6667, 0.3333, 0.1792], ["C", 0.8333, 0.6667, 0.1792], ["C", 0.8333, 0.1667, 0.1792], ["Si", 1.0, 0.5, 0.2206], ["Si", 0.1667, 0.8333, 0.2206], ["Si", 0.0, 0.0, 0.2206], ["Si", 0.1667, 0.3333, 0.2206], ["Si", 0.3333, 0.6667, 0.2206], ["Si", 0.3333, 0.1667, 0.2206], ["Si", 0.5, 0.5, 0.2206], ["Si", 0.6667, 0.8333, 0.2206], ["Si", 0.5, 1.0, 0.2206], ["Si", 0.6667, 0.3333, 0.2206], ["Si", 0.8333, 0.6667, 0.2206], ["Si", 0.8333, 0.1667, 0.2206], ["C", 0.1667, 0.6667, 0.2345], ["C", 0.3333, 0.0, 0.2345], ["C", 0.1667, 0.1667, 0.2345], ["C", 0.3333, 0.5, 0.2345], ["C", 0.5, 0.8333, 0.2345], ["C", 0.5, 0.3333, 0.2345], ["C", 0.6667, 0.6667, 0.2345], ["C", 0.8333, 0.0, 0.2345], ["C", 0.6667, 0.1667, 0.2345], ["C", 0.8333, 0.5, 0.2345], ["C", 0.0, 0.8333, 0.2345], ["C", 0.0, 0.3333, 0.2345], ["H", 0.1667, 0.6667, 0.2579], ["H", 0.3333, 0.0, 0.2579], ["H", 0.1667, 0.1667, 0.2579], ["H", 0.3333, 0.5, 0.2579], ["H", 0.5, 0.8333, 0.2579], ["H", 0.5, 0.3333, 0.2579], ["H", 0.6667, 0.6667, 0.2579], ["H", 0.8333, 0.0, 0.2579], ["H", 0.6667, 0.1667, 0.2579], ["H", 0.8333, 0.5, 0.2579], ["H", 0.0, 0.8333, 0.2579], ["H", 0.0, 0.3333, 0.2579], ["B", 0.4372, 0.977, 0.8714], ["O", 0.5124, 0.3242, 0.6796], ["O", 0.2644, 0.1506, 0.8857], ["O", 0.4884, 0.7273, 0.8171], ["O", 0.3223, 0.6857, 0.6356], ["Be", 0.628, 0.8364, 0.7998], ["O", 0.216, 0.8399, 0.635], ["O", 0.0937, 0.9204, 0.7027], ["O", 0.3096, 0.8639, 0.8848], ["O", 0.3295, 0.1369, 0.6345], ["Be", 0.6522, 0.0248, 0.8392], ["B", 0.3293, 0.7837, 0.9077], ["B", 0.031, 0.5394, 0.6617], ["O", 0.0016, 0.7545, 0.8868], ["O", 0.9974, 0.5542, 0.7964], ["O", 0.1541, 0.3048, 0.6357], ["O", 0.6851, 0.1994, 0.6803], ["O", 0.4546, 0.8052, 0.917], ["B", 0.1734, 0.0732, 0.9061], ["O", 0.1867, 0.7429, 0.7697], ["B", 0.9208, 0.666, 0.866], ["O", 0.9642, 0.6188, 0.843], ["O", 0.4957, 0.9195, 0.8521], ["O", 0.5438, 0.5811, 0.8488], ["Be", 0.3562, 0.0176, 0.6481], ["O", 0.6232, 0.132, 0.7296], ["O", 0.3442, 0.0778, 0.7681], ["B", 0.7885, 0.3559, 0.9071], ["O", 0.0184, 0.0419, 0.6361], ["O", 0.8004, 0.6186, 0.9631], ["B", 0.0115, 0.9546, 0.7189], ["Be", 0.3981, 0.8234, 0.8236], ["O", 0.7247, 0.9799, 0.7377], ["Be", 0.7687, 0.8802, 0.7496], ["Be", 0.3192, 0.4169, 0.9481], ["O", 0.6808, 0.3567, 0.9651], ["Be", 0.6306, 0.4378, 0.7045], ["O", 0.6686, 0.9888, 0.8074], ["O", 0.3854, 0.9336, 0.8041], ["Be", 0.2585, 0.352, 0.7734], ["O", 0.5875, 0.495, 0.7315], ["B", 0.2273, 0.9808, 0.9517], ["O", 0.8017, 0.3778, 0.8776], ["O", 0.1932, 0.9647, 0.9221], ["O", 0.0234, 0.53, 0.9648], ["B", 0.7854, 0.2836, 0.8555], ["B", 0.4489, 0.6164, 0.8364], ["Be", 0.1701, 0.635, 0.9506], ["B", 0.0847, 0.2005, 0.7053], ["O", 0.9192, 0.4486, 0.6783], ["O", 0.6763, 0.3579, 0.6373], ["O", 0.71, 0.7934, 0.7782], ["B", 0.5275, 0.4581, 0.7575], ["O", 0.1904, 0.7015, 0.9193], ["B", 0.2356, 0.7299, 0.6476], ["O", 0.3414, 0.4208, 0.9156], ["O", 0.179, 0.8521, 0.9661], ["B", 0.2653, 0.2177, 0.8155], ["O", 0.8096, 0.1935, 0.6369], ["O", 0.8049, 0.3615, 0.8272], ["B", 0.5925, 0.4168, 0.6555], ["O", 0.5051, 0.0169, 0.6368], ["B", 0.9603, 0.0434, 0.936], ["O", 0.7613, 0.1526, 0.8564], ["Be", 0.6835, 0.524, 0.8973], ["Be", 0.5516, 0.0139, 0.7918], ["O", 0.7065, 0.5409, 0.6748], ["B", 0.6185, 0.0103, 0.7406], ["Be", 0.7881, 0.3151, 0.6573], ["O", 0.2306, 0.6734, 0.8176], ["O", 0.7769, 0.4721, 0.9204], ["O", 0.5021, 0.936, 0.7596], ["O", 0.8439, 0.6905, 0.6362], ["B", 0.1941, 0.5481, 0.835], ["O", 0.5246, 0.4748, 0.6369], ["B", 0.7591, 0.4844, 0.9511], ["B", 0.3583, 0.186, 0.7499], ["O", 0.2002, 0.4328, 0.7574], ["O", 0.583, 0.1742, 0.805], ["O", 0.9856, 0.9963, 0.9623], ["B", 0.1001, 0.1742, 0.6497], ["Be", 0.8637, 0.5332, 0.7772], ["O", 0.6007, 0.59, 0.9158], ["B", 0.1214, 0.426, 0.7338], ["O", 0.4767, 0.502, 0.965], ["O", 0.5736, 0.5354, 0.7828], ["Be", 0.3869, 0.1808, 0.6904], ["O", 0.9527, 0.6544, 0.7278], ["B", 0.8869, 0.714, 0.7426], ["O", 0.2522, 0.8522, 0.7243], ["B", 0.1422, 0.6626, 0.7938], ["Be", 0.4258, 0.2131, 0.8829], ["Be", 0.4025, 0.0895, 0.8023], ["O", 0.0666, 0.5188, 0.7299], ["O", 0.0522, 0.0772, 0.9131], ["O", 0.1236, 0.1733, 0.6789], ["O", 0.8892, 0.8429, 0.7348], ["Be", 0.6583, 0.0688, 0.6587], ["O", 0.203, 0.2804, 0.8042], ["Be", 0.9127, 0.4871, 0.7125], ["B", 0.7097, 0.664, 0.7876], ["O", 0.3373, 0.1756, 0.7216], ["B", 0.4734, 0.459, 0.907], ["O", 0.4892, 0.1167, 0.8759], ["O", 0.7417, 0.3779, 0.7169], ["O", 0.0533, 0.4546, 0.8389], ["O", 0.389, 0.3236, 0.7632], ["B", 0.7052, 0.8591, 0.6625], ["O", 0.8378, 0.2052, 0.9669], ["O", 0.5043, 0.9718, 0.9649], ["O", 0.3317, 0.1554, 0.8241], ["O", 0.618, 0.7887, 0.963], ["O", 0.0161, 0.5089, 0.6328], ["O", 0.1802, 0.3384, 0.9649], ["B", 0.6865, 0.2342, 0.7088], ["O", 0.1521, 0.6611, 0.6718], ["O", 0.6886, 0.961, 0.6747], ["O", 0.7686, 0.787, 0.676], ["Be", 0.4819, 0.8261, 0.9508], ["O", 0.3223, 0.6771, 0.9656], ["O", 0.524, 0.3801, 0.8913], ["O", 0.7853, 0.2424, 0.9193], ["O", 0.8416, 0.0573, 0.9297], ["B", 0.9562, 0.5015, 0.828], ["B", 0.7733, 0.6761, 0.6621], ["O", 0.755, 0.6744, 0.8179], ["O", 0.3317, 0.0144, 0.6823], ["O", 0.0888, 0.3261, 0.7116], ["B", 0.704, 0.304, 0.8023], ["B", 0.8191, 0.1656, 0.9387], ["O", 0.7381, 0.3865, 0.779], ["Be", 0.5873, 0.6433, 0.9471], ["O", 0.0317, 0.0878, 0.7255], ["O", 0.6535, 0.8104, 0.6345], ["B", 0.6857, 0.6236, 0.8433], ["Be", 0.1263, 0.6933, 0.736], ["O", 0.7641, 0.6149, 0.8675], ["O", 0.3011, 0.1166, 0.9639], ["Be", 0.146, 0.8109, 0.9024], ["B", 0.2303, 0.9312, 0.7036], ["O", 0.3067, 0.5371, 0.8458], ["Be", 0.3367, 0.9112, 0.7608], ["O", 0.8323, 0.6592, 0.7699]]}, "definitions": "The barrier for holes is the channel's valence edge less the insulator's, and that for electrons is the insulator's conduction edge less the channel's. By our own rule, the glass's valence edge passes over one filled level for every 20 anions, which in oxides usually puts it 0.2 to 0.7 eV under the highest, and with nitrogen can put it further. Its conduction edge passes over up to as many empty levels that are spread over fewer than ten atoms.", "run_times": ["r²SCAN and HSE06 on the channel's crystal (8 atoms): 8 s on 16 vCPUs (Intel Xeon).", "melt, quench and vibrations of the glass with PET-MAD, 6 runs (138 atoms): 2,445 to 4,229 s each on 4 vCPUs (AMD EPYC).", "r²SCAN relaxation of the glass in the DFT code, 6 runs (138 atoms): 174 to 626 s each on 16 vCPUs (Intel Xeon).", "levels of the glass in the DFT code, once with HSE06 and twice with dielectric-dependent PBE0, 6 runs (138 atoms): 273 to 420 s each on 16 vCPUs (Intel Xeon).", "melt and quench of the insulator on the channel with PET-MAD, 10 runs (311 atoms): 763 to 2,041 s each on 16 vCPUs (AMD EPYC, Intel Xeon).", "r²SCAN relaxation of the stack in the DFT code, 10 runs (407 atoms): 198 to 306 s each on 16 vCPUs (Intel Xeon)."]}